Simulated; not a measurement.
{"formula": "Ta3VRu2", "space_group": "P4/mmm", "property": "Bader charges", "method": {"name": "r²SCAN, with Bader's analysis of the density", "program": "our DFT code", "known_error": "In our tests on over 100 crystals, our DFT code's and VASP's mean charges of an element differed by 0.01 e in the median, and by about 0.3 e at most, in perchlorates, where our DFT code's match a calculation with all the electrons."}, "notes": ["Sites are numbered by element in the order of the structure's list, and are given only where an element's atoms differ by 0.05 e or more.", "A Bader charge is not an oxidation state: in a salt it's usually smaller, and in an alloy it also counts how the atoms share the space.", "Our own script averages the atoms' charges, and gives any maximum of the density on a bond between two like atoms of a non-metal or metalloid to those atoms.", "Electrons between the atoms, as in an electride, count as an atom's unless the density has a maximum there.", "The values leave out spin–orbit coupling."], "caution": "The crystal's structure or ground state is in some doubt; see the notes after the results.", "structure": {"cell": {"a": 3.139, "c": 9.513}, "sites": [["Ta", "1a", 0, 0, 0], ["Ta", "2g", 0, 0, 0.3403], ["V", "1d", 0.5, 0.5, 0.5], ["Ru", "2h", 0.5, 0.5, 0.1626]], "relaxed_in": "r²SCAN", "starting_structure": "a calculated one from the Alexandria database"}, "values": {"mean_charges_e": {"Ta": 0.72, "V": 0.36, "Ru": -1.26}, "charges_of_unlike_sites_e": {"Ta1": 1.28, "Ta2": 0.44}, "mean_basin_volumes_Å3": {"Ta": 15.1, "V": 11.6, "Ru": 18.5}}, "ground_state": {"method": "r²SCAN", "program": "our DFT code", "energy_above_hull_meV_per_atom": 31, "magnetic_order": "none"}, "notes_on_the_results": {"notes": ["The remaining notes are on the crystal's structure and ground state.", "The crystal lies 31 meV per atom above another structure of this formula, one from our own calculations in space group Cmmm."]}, "run_times": {"this_property": ["Our DFT code, r²SCAN single point with Bader charges (6 atoms, 968 k-points): 15 s on 4 vCPUs (AMD EPYC)."]}}